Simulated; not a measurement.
{"material": "A free film of non-polar orthorhombic (Pbcn) ZrO2 with (001) faces, 8 layers of cations thick, at its crystal's own lattice, bare", "series": ["A free film of ZrO2 with faces that come from the fluorite cube's {100}, 8 layers of cations thick, at its crystal's own lattice, bare. What changes is the phase and its face.", "A free film of non-polar orthorhombic (Pbcn) ZrO2 with (001) faces, at its crystal's own lattice, bare. What changes is the thickness.", "A free film of a compound in the phase non-polar orthorhombic (Pbcn) with (001) faces, 8 layers of cations thick, at its crystal's own lattice, bare. What changes is the compound."], "method": "Plane-wave PAW DFT in VASP 6.6.1, with static nuclei and a 600 eV cutoff, on a neutral periodic film of Zr16O32 with 14 Å of vacuum and a dipole correction. It was cut from the crystal's r²SCAN+rVV10 structure (indexed on a cell of 5.029, 5.615 and 5.183 Å at 90.0°, 90.0° and 90.0°), with a face of 5.029 × 5.615 Å at 90.0°. Energies are on a 2×2 k-mesh that is shifted off Γ. Levels are on a 2×2 one with Γ, which can miss a band's edge, and so are HSE06's energies, as differences from r²SCAN+rVV10's. One-shot HSE06 is HSE06's energy and levels on r²SCAN+rVV10's orbitals, without self-consistency. There is no vibrational energy, substrate or electrode. The learned potential PET-MAD, with an electrostatic term of ours, relaxed 183 arrangements of a face on 1 cut between the layers of cations, with the inside held, and then 38 whole films. It also relaxed 4 starts made from the forms that like films take at another thickness or strain, in a smaller cell or in a like compound. With steps from PET-MAD, r²SCAN+rVV10 relaxed 4 structures, and this is the lowest. The others ended +0.00, +0.00 and +0.00 eV from it. One that only DFT keeps may have little or no barrier against leaving its phase. No larger cell was searched, and no other phase unless this film or a like one fell into it. Every atom was free, with no symmetry. The other functionals' values are single points on that structure and on its crystal's. By our own marks, a film keeps its phase if at most a twentieth of its middle layers' bonds break, as few are new, and as vectors they lie within 0.35 Å of the crystal's on average. A bond that moves by over 1.2 Å counts as broken.", "known_errors": ["r²SCAN+rVV10's bare surface energies, as means over Wulff shapes, against 17 measured on oxides, nearly all by calorimetry on powders: 28% off on average (our mark is 25%), and 7 are too large in size; the changes between them are 79% off (mark 50%), and 37 of 49 go the right way. This missed our marks. The measurements disagree too: monoclinic ZrO2 has 3.45 J/m² by its heat of solution (Radha et al., 2009), and 1.93 by that of adsorbing water (Drazin and Castro, 2015).", "r²SCAN+rVV10's shifts of the outer atoms, against 18 from diffraction on TiO2, Al2O3, MgO and ZnO: 64% off on average (our mark is 40%), and 12 are too large in size; 16 of 18 have the right sign. This missed our marks.", "The crystals' ionisation energies in HSE06, one-shot or self-consistent, against 9 from photoemission on oxides and GaN: 7% off on average (our mark is 10%), and 3 are too large in size; the changes between them are 71% off (mark 50%), and 24 of 27 go the right way. This missed our marks.", "A search with twice the effort, from another seed, found a lower form, by over 0.02 J/m², in 0 of 40 bare films that keep their phase. The largest gain was 0.00 J/m², or 0% of their mean surface energy.", "The records give the forms so found, but a film with no such start may have missed as much.", "In PBEsol, Quantum ESPRESSO's energies for each area differ from VASP's by 1.1% on average, in 82 of our bare films.", "On average over the 319 of our bare ZrO2 films that had both, one-shot HSE06 differs from self-consistent HSE06 by 0.2% in the energy for each area, +0.05 eV (+0.6%) in the ionisation energy and +0.12 eV (+2.4%) in the gap."], "doubts": ["Some of these results are doubtful; see the notes after them."], "thickness_at_the_crystal's_density_nm": 2.07, "r²SCAN+rVV10_phase": "Of the 60 bonds that its middle has as cut, it has broken 0, and it has made 8 new. As vectors they lie 0.36 Å from the crystal's. The coordination there is 6.4. So it has left its phase, as it was cut. Of the compound's crystals that we calculated, each turned and strained to fit, the nearest to its middle is monoclinic (P2₁/c), with the atoms a root-mean-square 0.20 Å off, and the next is non-polar orthorhombic (Pbcn), at 0.28 Å. That is no close fit.", "energies": {"about": "The film's energy over that of its crystal, for the area of its two faces, so it's their mean.", "excess_energy_J_per_m2": {"r²SCAN+rVV10": 1.657, "r²SCAN": 1.483, "PBEsol": 1.259, "LDA": 1.397, "one-shot HSE06": 1.492, "HSE06": 1.474, "spread_as_percent_of_the_main_value": 24}, "the_compound's_usual_phase": "monoclinic (P2₁/c)", "the_film's_energy_over_that_phase's_crystal_meV_per_cation": {"r²SCAN+rVV10": 507.5, "r²SCAN": 452.6, "PBEsol": 436.9, "LDA": 505.9, "one-shot HSE06": 437.2, "HSE06": 436.8}, "its_own_crystal's_part_of_that_meV_per_cation": {"r²SCAN+rVV10": 142.5, "r²SCAN": 125.9, "PBEsol": 159.5, "LDA": 198.1, "one-shot HSE06": 108.6, "HSE06": 112.1}}, "r²SCAN+rVV10_stress": {"about": "The film's stress beyond its crystal's, as the mean of its two faces. It's positive where a face would shrink, and x is along the cell's first axis.", "excess_stress_N_per_m": {"xx": -3.51, "yy": 12.86, "xy": 0.0}}, "levels_eV": {"the_top's_vacuum_over_the_bottom's": {"r²SCAN+rVV10": 0.0, "r²SCAN": 0.0, "PBEsol": 0.0, "LDA": 0.0, "HSE06": 0.0}, "about_the_edges": "Against the vacuum beside each face. The film's own edges are its last filled and first empty levels, wherever in the film they lie.", "the_film's_own_edges": {"r²SCAN+rVV10": {"top": {"ionisation_energy": 7.68, "electron_affinity": 3.69}, "bottom": {"ionisation_energy": 7.68, "electron_affinity": 3.69}, "gap": 3.99}, "one-shot HSE06": {"top": {"ionisation_energy": 8.41, "electron_affinity": 3.27}, "bottom": {"ionisation_energy": 8.41, "electron_affinity": 3.27}, "gap": 5.14}, "HSE06": {"top": {"ionisation_energy": 8.4, "electron_affinity": 3.36}, "bottom": {"ionisation_energy": 8.4, "electron_affinity": 3.36}, "gap": 5.04}}}, "r²SCAN+rVV10_structure": {"about": "Coordinations are Hoppe's effective ones, with their weighted bond lengths. An anion's charge is Bader's, with its hydrogens'. A face's anions are those down to 1.2 Å under its outer layer of cations.", "space_group_within_0.05_A": "P2_1/c", "its_cut_leaves_two_like_faces": true, "the_crystal": {"coordination": 5.7, "bond_A": 2.096, "bader_charge_e": 2.69, "anions": ["8 O on 3 cations at 2.11 Å, -1.34 e"]}, "layers_of_cations_from_the_top": {"coordination": [4.9, 6.4, 6.4, 6.4, 6.4, 6.4, 6.4, 4.9], "bond_A": [2.085, 2.136, 2.14, 2.14, 2.14, 2.14, 2.136, 2.085], "bader_charge_e": [2.58, 2.66, 2.67, 2.67, 2.67, 2.67, 2.66, 2.58]}, "spacings_between_them_A": [2.254, 2.781, 2.303, 2.772, 2.303, 2.782, 2.254], "their_changes_from_the_crystal's_percent": [-13.0, 7.3, -11.1, 7.0, -11.1, 7.3, -13.0], "each_face's_anions_and_any_foreign_ones_inside": {"top": ["2 O on 2 cations at 1.98 Å, -1.21 e", "2 O on 4 cations at 2.28 Å, -1.39 e"], "bottom": ["2 O on 2 cations at 1.98 Å, -1.21 e", "2 O on 4 cations at 2.28 Å, -1.39 e"]}, "cell_A": [[5.029, 0.0, 0.0], [0.0, 5.615, 0.0], [0.0, 0.0, 33.5]], "fractional_positions": {"O": "0.2912 0.2986 0.7916; 0.2101 0.7986 0.7916; 0.7462 0.7921 0.7373; 0.7549 0.2922 0.7373; 0.2472 0.2353 0.7165; 0.2538 0.7353 0.7165; 0.6995 0.2073 0.6603; 0.8013 0.7074 0.6603; 0.1943 0.9813 0.6427; 0.3067 0.4813 0.6427; 0.7542 0.4500 0.5834; 0.7467 0.9500 0.5834; 0.2524 0.8918 0.5680; 0.2484 0.3918 0.5680; 0.7014 0.3653 0.5082; 0.7992 0.8654 0.5082; 0.2016 0.1330 0.4918; 0.2993 0.6331 0.4918; 0.7483 0.1067 0.4320; 0.7522 0.6067 0.4319; 0.2465 0.5486 0.4166; 0.2539 0.0486 0.4166; 0.6938 0.5174 0.3573; 0.8062 0.0174 0.3573; 0.1992 0.2913 0.3397; 0.3009 0.7914 0.3397; 0.7466 0.2634 0.2835; 0.7532 0.7634 0.2835; 0.2455 0.7066 0.2627; 0.2542 0.2066 0.2627; 0.7092 0.7000 0.2084; 0.7902 0.2001 0.2084", "Zr": "0.0744 0.5181 0.7604; 0.4268 0.0182 0.7604; 0.9498 0.0071 0.6931; 0.5512 0.5071 0.6931; 0.0454 0.6751 0.6101; 0.4555 0.1751 0.6101; 0.9573 0.1673 0.5414; 0.5437 0.6673 0.5414; 0.4571 0.3312 0.4586; 0.0436 0.8311 0.4586; 0.5451 0.8236 0.3899; 0.9552 0.3236 0.3899; 0.4492 0.4918 0.3069; 0.0507 0.9917 0.3069; 0.5736 0.9805 0.2396; 0.9260 0.4805 0.2396"}}, "notes_on_the_results": {"doubts": ["ZrO2's free Pbcn crystal isn't quite a minimum in r²SCAN+rVV10. ", "This film has left the phase that it was cut from, so its values are those of what it became, and its energy for each area isn't that phase's surface energy. "]}, "run_times": ["a crystal's r²SCAN+rVV10 relaxation in VASP, with steps from PET-MAD, 10 runs (12 to 24 atoms): 274 to 1,537 s each on 16 vCPUs (AMD EPYC, Intel Xeon).", "a search of the faces with the learned potential PET-MAD, 2 runs (48 atoms): 193 to 235 s each on 16 vCPUs (AMD EPYC).", "a film's r²SCAN+rVV10 relaxation in VASP, with steps from PET-MAD, 11 runs (48 atoms): 618 to 2,236 s each on 16 vCPUs (AMD EPYC, Intel Xeon).", "relaxations with the learned potential PET-MAD (48 atoms): 50 s on 8 vCPUs (Intel Xeon).", "a film's single points in VASP, in r²SCAN+rVV10, r²SCAN, PBEsol and the LDA, with Bader's charges by critic2 (48 atoms): 1,198 s on 16 vCPUs (AMD EPYC).", "a film's one-shot HSE06 single point in VASP, after one in r²SCAN+rVV10 (48 atoms): 797 s on 16 vCPUs (AMD EPYC).", "a film's HSE06 single point in VASP, after one in r²SCAN+rVV10 (48 atoms): 6,110 s on 32 vCPUs (AMD EPYC).", "a crystal's single points in VASP, in r²SCAN+rVV10, r²SCAN, PBEsol and the LDA, with Bader's charges by critic2 (12 atoms): 153 s on 8 vCPUs (AMD EPYC).", "a crystal's one-shot HSE06 single point in VASP, after one in r²SCAN+rVV10, 3 runs (12 atoms): 97 to 199 s each on 8 vCPUs (AMD EPYC).", "a crystal's HSE06 single point in VASP, after one in r²SCAN+rVV10 (12 atoms): 698 s on 16 vCPUs (AMD EPYC).", "a crystal's single points in VASP, in r²SCAN+rVV10, r²SCAN, PBEsol and the LDA, with Bader's charges by critic2, 2 runs (12 atoms): 179 to 256 s each on 16 vCPUs (AMD EPYC).", "a crystal's HSE06 single point in VASP, after one in r²SCAN+rVV10, 2 runs (12 atoms): 838 to 1,148 s each on 32 vCPUs (AMD EPYC).", "a crystal's r²SCAN+rVV10 relaxation in VASP, with steps from PET-MAD, 2 runs (12 atoms): 330 to 446 s each on 8 vCPUs (Intel Xeon)."]}